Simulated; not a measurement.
{"formula": "SrLaAgZn", "space_group": "P4mm", "property": "relaxed structure and formation energy", "method": {"name": "r²SCAN", "program": "dft", "known_error": "On alloys and other crystals with few anions or none in our tests, it missed measured formation enthalpies by 0.05 eV per atom and volumes by 1.5% on average. Its competing phases and elements may have used any of our builds. Put on one zero, their energies agreed within 0.13 meV per atom in nine of ten, but about one magnetic run in fifty ended in another state."}, "notes": ["A learned potential took the relaxation's first steps, and DFT finished it. No distortion of lower symmetry was looked for, except any that an order of spins or orbitals brings, so the crystal may be unstable against one.", "The hull is built from a list of measured and predicted phases of these elements, in the same method. Most of those were relaxed by a learned potential and then loosely by DFT, which in a few left the potential's cell as it was.", "In our tests the cohesive energies of 22 transition metals missed by 0.4 eV per atom on average, and a compound carries its elements' errors in proportion.", "The states at the Fermi level are averaged over about 0.1 eV.", "Our list of phases has no other structure of this formula, so none was compared."], "structure": {"cell": {"a": 3.843, "c": 7.688}, "sites": [["Sr", "1a", 0, 0, 0], ["La", "1a", 0, 0, 0.4911], ["Ag", "1b", 0.5, 0.5, 0.7233], ["Zn", "1b", 0.5, 0.5, 0.273]], "relaxed_in": "r²SCAN", "before_relaxation": {"source": "a calculated one from the Alexandria database", "space_group": "P4mm", "cell": {"a": 3.866, "c": 7.688}, "sites": [["Sr", "1a", 0, 0, 0], ["La", "1a", 0, 0, 0.4907], ["Ag", "1b", 0.5, 0.5, 0.7255], ["Zn", "1b", 0.5, 0.5, 0.2702]]}}, "values": {"formation_energy_eV_per_atom": -0.258, "energy_above_hull_meV_per_atom": 51, "cohesive_energy_eV_per_atom": 2.78, "band_gap_eV": 0.0, "states_at_fermi_level_per_eV_per_atom": 0.73, "unenhanced_sommerfeld_coefficient_mJ_per_K2_per_mol_of_atoms": 1.73, "density_g_per_cm3": 5.85, "volume_Å3_per_atom": 28.39, "magnetic_order": "none", "dimensions_of_bonding": 3, "is_polar": true, "nearest_neighbours_Å": {"La–Zn": 3.19, "La–Ag": 3.25, "Sr–Zn": 3.43}, "neighbours": {"Sr": "4 Zn at 3.43 Å, 4 Ag at 3.45 Å, 2 La at 3.78 and 3.91 Å and 4 Sr at 3.84 Å", "La": "4 Zn at 3.19 Å, 4 Ag at 3.25 Å, 2 Sr at 3.78 and 3.91 Å and 4 La at 3.84 Å", "Ag": "4 La at 3.25 Å, 4 Sr at 3.45 Å and 1 Zn at 3.46 Å", "Zn": "4 La at 3.19 Å, 4 Sr at 3.43 Å and 1 Ag at 3.46 Å"}, "shortest_distances_of_other_pairs_Å": {"Ag–Ag": 3.84, "Zn–Zn": 3.84}, "lowest_mixture_of_other_formulas": [{"formula": "SrAg", "space_group": "Pnma", "share_of_atoms": 0.5, "formation_energy_eV_per_atom": -0.289, "structure_is_from": "the Materials Project"}, {"formula": "LaZn", "space_group": "Pm-3m", "share_of_atoms": 0.5, "formation_energy_eV_per_atom": -0.329, "structure_is_from": "the Materials Project"}], "energy_above_that_mixture_meV_per_atom": 51}, "notes_on_the_results": {"notes": ["The formation energy is relative to fcc Sr (ferromagnetic in r²SCAN, unlike the real metal; the moments lower that metal by about 8 meV per Sr atom), double hcp La, fcc Ag and hcp Zn.", "No lower state came from starting with parallel or opposed spins."]}, "run_times": {"relaxation_and_ground_state": ["The learned potential PET-MAD, first guess at the structure, which DFT may not use (4 atoms): 16 s on 4 vCPUs (Intel Xeon).", "r²SCAN single point, 12 runs: from 5 s (4 atoms, 300 k-points, light settings) to 51 s (8 atoms, 192 k-points, spin-polarised, light settings) on 4 vCPUs, summing to 3.3 min.", "r²SCAN relaxation (4 atoms, 384 k-points, 5 steps): 9 s on 4 vCPUs (AMD EPYC).", "r²SCAN relaxation (4 atoms, 1,728 k-points, 4 steps): 8 s on 16 vCPUs (AMD EPYC).", "r²SCAN single point with band energies (4 atoms, 384 k-points, bands at 175 k-points): 14 s on 4 vCPUs (AMD EPYC).", "Together these used 18 vCPU-minutes."]}}